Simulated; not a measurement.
{"formula": "Ta2NbTe2Se4", "space_group": "P3m1", "property": "magnetic moments under pressure", "method": {"name": "r²SCAN+rVV10, from cells of slightly less and more volume with the shape and atoms relaxed, at 0 K", "program": "dft", "known_error": "In our tests of r²SCAN on three strongly magnetic metals, the net moment's fall with pressure was within 12% of the measured one in two of them, but three times too small in YFe₂, and in 29 crystals whose d ln m/d ln V was 1 or more, another meta-GGA found no magnetic order in half, and typically differed by a factor of two in the rest."}, "notes": ["Its molecules, chains or layers are only weakly bound to one another, so the modulus, and any slope per GPa, is rough.", "The values leave out spin–orbit coupling.", "The remaining notes are on the crystal's structure and ground state.", "r²SCAN+rVV10 can give a metal moments that are too large, or that the real one lacks, and can choose the wrong order."], "caution": "Some of these results are doubtful; see the notes after them.", "structure": {"cell": {"a": 3.519, "c": 20.756}, "sites": [["Ta", "1a", 0, 0, 0], ["Ta", "1b", "1/3", "2/3", 0.3113], ["Nb", "1a", 0, 0, 0.6412], ["Te", "1b", "1/3", "2/3", 0.5499], ["Te", "1b", "1/3", "2/3", 0.7327], ["Se", "1a", 0, 0, 0.2321], ["Se", "1a", 0, 0, 0.3907], ["Se", "1b", "1/3", "2/3", 0.0793], ["Se", "1b", "1/3", "2/3", 0.9206]], "relaxed_in": "r²SCAN+rVV10", "starting_structure": "a calculated one from the Alexandria database"}, "values": {"log_moment_slope_with_log_volume": 0.53, "hydrostatic_bulk_modulus_GPa": 30.9}, "ground_state": {"method": "r²SCAN+rVV10", "program": "dft", "energy_above_hull_meV_per_atom": 37, "magnetic_order": "antiferromagnetic", "kind_of_order_is_decided_in_this_method": false}, "notes_on_the_results": {"notes": ["With 2% less and more volume (steps of 0.02 in ln V), and the shape and atoms relaxed, in the same magnetic order, the pressure changes by +0.69 and −0.55 GPa, which is a bulk modulus of 30.9 GPa. Each 1% of volume changes a by 0.17% and c by 0.67%.", "The integral of the spin density's size, which is 0.29 μB per atom, changes by −1.02% when squeezed and by +1.09% when stretched, so d ln m/d ln V is 0.53.", "Its elastic constants didn't settle whether the structure is mechanically stable, and these results are for it with its symmetry kept.", "The remaining notes are on the crystal's structure and ground state.", "The magnetic order is undecided, since the lowest states are too close to rank with confidence."]}, "run_times": {"this_property": ["r²SCAN+rVV10 relaxation in a fixed cell, 7 runs (18 atoms, 225 k-points, spin-polarised): from 49 s (4 steps) to 2.8 min (1 step) on 16 vCPUs, summing to 13 min."]}}